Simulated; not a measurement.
{"property": "binding energies and charge levels of a defect pair", "host": "α-quartz SiO₂", "formula": "SiO2", "space_group": "P3_221", "defect": "Mg on a site of Si next to S on a site of O", "symbol": "Mg_Si–S_O", "method": "The defects' values and the gaps are calculated by DFT, and not measured. The main ones are the hybrid HSE06's, with PBE0's and r²SCAN's beside them where those were obtained. The program is the DFT code, a plane-wave PAW code, at 420 eV, with one mean-value k-point in each supercell. In every functional the cell is held at r²SCAN's lattice, and the host's sites and the distances between them are r²SCAN's. At each charge r²SCAN relaxed many starts in the small cell (sites, bonds made or broken, spins and random moves), and the best of those in the main cell. HSE06 then relaxed the best few at the charges that might be stable, with further starts where a carrier might settle on one atom. PBE0, whose gap is wider, relaxed HSE06's lowest states again. Charged cells have Kumagai and Oba's correction (Phys. Rev. B 89, 195205), by our own code, with the static permittivity. Band edges are the perfect crystal's in the same functional, a hybrid's from a coarse mesh plus r²SCAN's change to a fine one, and they aren't shifted to the measured gap. As a check of the size, r²SCAN's lowest structures were relaxed again in the large cell. There is no spin–orbit coupling, dispersion term or vibrational energy. Each run's spin is collinear and fixed. Open shells with no net spin were tried only on dangling bonds in a covalent crystal, or where some moments had turned over by themselves. Holes on separate anions were mostly tried only with parallel spins, so their net spin is undecided.", "known_error": "Against 60 measured levels of pairs, most of them in Si and none a deep one in an oxide, this method's HSE06 missed by 0.09 eV on average and by at most 0.42, so close levels or spins may be in the wrong order, and 14 of the 60 came out metastable or at or beyond a band's edge. Against 18 measured binding energies HSE06 missed by 0.21 eV on average and by at most 0.74, nearly always binding too strongly. Other functionals' values weren't checked against measurements. Levels in wide-gap oxides and nitrides are probably less sure, since they move with the share of exact exchange. The large cell moved about 95% of r²SCAN's levels and bindings by 0.09 eV or less, though it tends to move a layered host's further. Searching 61 defects again, with three times the random moves, found a lower state in HSE06 for 5 of them, by 0.2 to 0.5 eV, and at 7 of 183 stable charges.", "definitions": "The two parts are nearest neighbours of their kinds of site, except where an atom has left its site and joins them, and an interstitial lies beside its partner or on an atom beside it. A binding energy is the separate parts' energy less the pair's, so it's positive where they attract. At a fixed charge the parts share it in the cheapest way that their counted states allow, which may leave a hole (h⁺) or an electron (e⁻) to the crystal. At a given Fermi level each has its own stable charge, and electrons come and go at that level. A neutral defect is the lowest of its neutral state and its charged ones with their carriers given to the crystal, at the band's edge or self-trapped. Each charge has the lowest sites, shape and spin that were found for it, so a level may join states on unlike sites. Levels are thermodynamic. Stable charges, structures and unlabelled values are HSE06's. A level at or just beyond an edge is of a localised state, and may lie inside the real gap, above all where HSE06's is too narrow. Another functional's values are for the same charges, from its own valence band, and may lie outside its own gap. They're left out where no such state was obtained in it, or its lowest isn't counted. A state isn't counted if a carrier has over 30% of its weight spread on the far half of the atoms, so shallow, hydrogen-like levels are missing, and such a donor or acceptor shows as charged across the gap. Nor is one in which the host breaks down at an extreme charge, by joining its anions with more holes than the parts bring or by further atoms leaving their sites, though most that have a milder charge's shape do count, as do most pairs with v_O at +2. Such states weren't searched in full. A state's energy is its cell's less the perfect cell's, with its electrons exchanged at the valence band's top and no reservoir for its atoms. Its nearest atoms are in Å from its middle. An atom's moment is the spin in its share of the cell, which can be a neighbour's dangling bond's. A small v is a vacancy.", "notes_with_values_in_HSE06_unless_they_name_another_method": ["Some of these results are doubtful; see the notes after them."], "band_gap_eV": {"HSE06": 7.78, "PBE0": 8.55, "r2SCAN": 6.6}, "binding_energies": {"at_fixed_charge": [{"reaction": "Mg_Si(+1) + S_O(+2) → Mg_Si–S_O(+3)", "doubt": "Undecided, since in HSE06 it would move by -0.8 eV with the rearranged states that aren't counted.", "binding_eV": {"HSE06": 7.17}}, {"reaction": "Mg_Si(+1) + S_O(+1) → Mg_Si–S_O(+2)", "binding_eV": {"HSE06": 6.5, "r2SCAN": 6.07, "r2SCAN_in_the_large_cell": 6.12}}, {"reaction": "Mg_Si(0) + S_O(0) → Mg_Si–S_O(0)", "binding_eV": {"HSE06": 4.0, "PBE0": 4.0, "r2SCAN": 3.61, "r2SCAN_in_the_large_cell": 3.6}}, {"reaction": "Mg_Si(-1) + S_O(0) → Mg_Si–S_O(-1)", "binding_eV": {"HSE06": 2.1, "PBE0": 2.11, "r2SCAN": 1.86, "r2SCAN_in_the_large_cell": 1.84}}, {"reaction": "Mg_Si(-2) + S_O(0) → Mg_Si–S_O(-2)", "binding_eV": {"HSE06": 0.71, "PBE0": 0.71, "r2SCAN": 0.7, "r2SCAN_in_the_large_cell": 0.69}}], "by_fermi_level_in_HSE06": [{"fermi_level": "the valence band's top", "reaction": "Mg_Si(+1) + S_O(+2) → Mg_Si–S_O(+3)", "doubt": "Undecided, since in HSE06 it would move by -1.7 eV with the rearranged states that aren't counted.", "binding_eV": {"HSE06": 7.17}}, {"fermi_level": "mid-gap", "reaction": "Mg_Si(-2) + S_O(0) → Mg_Si–S_O(0) + 2 e⁻", "binding_eV": {"HSE06": 1.38}}, {"fermi_level": "the conduction band's bottom", "reaction": "Mg_Si(-2) + S_O(0) → Mg_Si–S_O(-2)", "binding_eV": {"HSE06": 0.71}}], "between_neutral_defects_in_HSE06": {"binding_eV": {"HSE06": 4.0}, "with_their_carriers_in_the_crystal": []}}, "stable_charges_in_HSE06": [3, 2, 0, -1, -2], "charge_transition_levels": [{"transition": "(+3/+2)", "above_valence_band_eV": {"HSE06": 0.71, "PBE0": 1.11}, "below_conduction_band_in_HSE06_eV": 7.07}, {"transition": "(+2/0)", "above_valence_band_eV": {"HSE06": 2.61, "PBE0": 3.0, "r2SCAN": 1.7, "r2SCAN_in_the_large_cell": 1.72}, "below_conduction_band_in_HSE06_eV": 5.17}, {"transition": "(0/-1)", "above_valence_band_eV": {"HSE06": 4.04, "PBE0": 4.43, "r2SCAN": 2.94, "r2SCAN_in_the_large_cell": 2.94}, "below_conduction_band_in_HSE06_eV": 3.75}, {"transition": "(-1/-2)", "above_valence_band_eV": {"HSE06": 4.42, "PBE0": 4.82, "r2SCAN": 3.61, "r2SCAN_in_the_large_cell": 3.59}, "below_conduction_band_in_HSE06_eV": 3.36}], "levels_of_metastable_charges_between": [{"transition": "(+2/+1)", "above_valence_band_eV": {"HSE06": 2.61, "PBE0": 3.0, "r2SCAN": 1.55, "r2SCAN_in_the_large_cell": 1.52}, "below_conduction_band_in_HSE06_eV": 5.17}, {"transition": "(+1/0)", "above_valence_band_eV": {"HSE06": 2.61, "PBE0": 3.0, "r2SCAN": 1.85, "r2SCAN_in_the_large_cell": 1.93}, "below_conduction_band_in_HSE06_eV": 5.17}], "parts_alone": {"Mg_Si": {"stable_charges_in_HSE06": [1, 0, -1, -2], "charge_transition_levels": [{"transition": "(+1/0)", "above_valence_band_eV": {"HSE06": 1.17, "r2SCAN": 0.16, "r2SCAN_in_the_large_cell": 0.15}, "below_conduction_band_in_HSE06_eV": 6.62}, {"transition": "(0/-1)", "above_valence_band_eV": {"HSE06": 2.14, "PBE0": 2.54, "r2SCAN": 1.19, "r2SCAN_in_the_large_cell": 1.19}, "below_conduction_band_in_HSE06_eV": 5.65}, {"transition": "(-1/-2)", "above_valence_band_eV": {"HSE06": 3.03, "PBE0": 3.41, "r2SCAN": 2.46, "r2SCAN_in_the_large_cell": 2.44}, "below_conduction_band_in_HSE06_eV": 4.76}]}, "S_O": {"stable_charges_in_HSE06": [2, 1, 0], "charge_transition_levels": [{"transition": "(+2/+1)", "above_valence_band_eV": {"HSE06": 0.05, "PBE0": 0.44, "r2SCAN": -0.95, "r2SCAN_in_the_large_cell": -1.18}, "below_conduction_band_in_HSE06_eV": 7.74}, {"transition": "(+1/0)", "above_valence_band_eV": {"HSE06": 1.55, "PBE0": 1.94, "r2SCAN": 0.78, "r2SCAN_in_the_large_cell": 0.77}, "below_conduction_band_in_HSE06_eV": 6.23}], "levels_at_or_just_beyond_an_edge_in_HSE06": [{"transition": "(0/-1)", "above_valence_band_eV": {"HSE06": 8.1, "PBE0": 8.5, "r2SCAN": 7.15, "r2SCAN_in_the_large_cell": 7.15}, "below_conduction_band_in_HSE06_eV": -0.31, "below_conduction_band_in_PBE0_eV": 0.05}]}}, "states": [{"method": "HSE06", "charge": 3, "stable_for_fermi_levels_eV": [0.0, 0.71], "net_spin_μB": 1, "structure": "One Mg lies between the sites, with 4 O at 1.89 to 2.06 Å and 1 Si at 2.63 Å. One S lies 0.81 Å from a 4-fold site of Si, with 2 O at 1.53 to 1.56 Å. A 2-fold site of O is empty, 4.04 Å from the Mg and 1.30 Å from the S. Those two atoms are 3.31 Å apart. Its largest moments, in μB, are 0.65 on S and 0.10 on O.", "energy_eV": {"HSE06": -1623.483}, "of_which_Kumagai_Oba_correction_eV": 3.202, "nearest_atoms": ["Mg 0.99 1.65 -1.47", "S 0.00 -0.94 0.34", "O 0.09 -1.40 -1.12", "O 1.31 -0.14 0.61", "O -0.65 1.15 -0.66", "O 2.57 2.83 -1.13", "O 2.54 0.73 -2.42", "O -0.41 2.43 -2.77", "Si -3.00 -0.32 1.99"]}, {"method": "HSE06", "charge": 2, "stable_for_fermi_levels_eV": [0.71, 2.61], "net_spin_μB": 0, "structure": "One Mg lies between the sites, with 4 O at 1.87 to 2.10 Å and 1 Si at 2.62 Å. One S lies between the sites, with 2 O at 1.59 to 1.60 Å and 1 Si at 2.47 Å. A 4-fold site of Si is empty, 2.33 Å from the Mg and 1.37 Å from the S. A 2-fold site of O is empty, 3.81 Å from the Mg and 1.09 Å from the S. The two empty sites are 1.62 Å apart. Those two atoms are 3.68 Å apart.", "energy_eV": {"HSE06": -1622.772}, "of_which_Kumagai_Oba_correction_eV": 1.515, "nearest_atoms": ["Mg 0.98 1.74 -1.39", "S -0.13 -1.16 0.58", "O 0.94 -0.02 0.87", "Si -2.28 -0.33 1.46", "O -0.06 -1.28 -1.00", "O -0.73 1.42 -0.71", "O 2.60 2.98 -1.18", "O 2.52 0.95 -2.51", "O -0.26 2.55 -2.88"], "next_state_found": {"method": "HSE06", "higher_by_eV": {"HSE06": 0.06}, "net_spin_μB": 0, "structure": "One Mg lies between the sites, with 4 O at 1.87 to 2.09 Å and 1 Si at 2.61 Å. One S lies between the sites, with 2 O at 1.58 to 1.60 Å and 1 Si at 2.48 Å. A 2-fold site of O is empty, 3.91 Å from the Mg and 1.09 Å from the S. A 4-fold site of Si is empty, 2.43 Å from the Mg and 1.37 Å from the S. The two empty sites are 1.62 Å apart. Those two atoms are 3.78 Å apart."}}, {"method": "HSE06", "charge": 1, "stable_for_fermi_levels_eV": null, "net_spin_μB": 1, "structure": "One Mg lies between the sites, with 4 O at 1.84 to 2.17 Å. One S lies 0.98 Å from a 2-fold site of O, with 1 O at 1.59 Å and 1 Si at 2.33 Å. A 4-fold site of Si is empty, 2.11 Å from the Mg and 1.46 Å from the S. Those two atoms are 3.45 Å apart. Its largest moments, in μB, are 0.67 on S, 0.13 on O and 0.12 on O.", "energy_eV": {"HSE06": -1620.164}, "of_which_Kumagai_Oba_correction_eV": 0.409}, {"method": "HSE06", "charge": 0, "stable_for_fermi_levels_eV": [2.61, 4.04], "net_spin_μB": 0, "structure": "One S lies 0.74 Å from a 2-fold site of O, with 1 O at 1.72 Å and 1 Si at 2.16 Å. One Mg lies between the sites, with 4 O at 1.84 to 2.22 Å. A 4-fold site of Si is empty, 1.67 Å from the S and 1.40 Å from the Mg. Those two atoms are 3.03 Å apart.", "energy_eV": {"HSE06": -1617.555}, "of_which_Kumagai_Oba_correction_eV": 0, "nearest_atoms": ["S -0.50 -1.01 -1.08", "Mg 0.33 1.04 0.99", "O -0.17 0.68 -1.00", "O 2.02 0.35 0.73", "O -0.81 -0.21 1.73", "Si 1.18 -2.23 -1.70", "O -0.49 2.53 2.40", "O -1.78 2.74 -0.72"], "next_state_found": {"method": "HSE06", "higher_by_eV": {"HSE06": 0.02}, "net_spin_μB": 0, "structure": "One Mg lies between the sites, with 4 O at 1.83 to 2.10 Å and 1 S at 2.84 Å. One S lies 0.99 Å from a 2-fold site of O, with 1 O at 1.73 Å, 1 Si at 2.12 Å and 1 Mg at 2.84 Å. A 4-fold site of Si is empty, 1.63 Å from the Mg and 1.32 Å from the S. Those two atoms are 2.84 Å apart."}}, {"method": "HSE06", "charge": -1, "stable_for_fermi_levels_eV": [4.04, 4.42], "net_spin_μB": 1, "structure": "One Mg lies 0.87 Å from a 4-fold site of Si, with 3 O at 1.83 to 1.90 Å and 1 S at 2.53 Å. One S lies 0.54 Å from a 2-fold site of O, with 1 Si at 2.08 Å, 1 Mg at 2.53 Å and 1 O at 2.67 Å. Those two atoms are 2.53 Å apart. Its largest moments, in μB, are 0.77 on S and 0.12 on O.", "energy_eV": {"HSE06": -1613.519}, "of_which_Kumagai_Oba_correction_eV": 0.28, "nearest_atoms": ["Mg -0.97 0.20 -0.80", "S 0.97 -0.20 0.80", "O -1.67 1.47 0.32", "O -1.68 -1.48 -1.04", "O 0.64 0.52 -1.75", "Si 1.30 -2.15 1.44"], "next_state_found": {"method": "HSE06", "higher_by_eV": {"HSE06": 0.05}, "net_spin_μB": 1, "structure": "One Mg lies 0.86 Å from a 4-fold site of Si, with 3 O at 1.83 to 1.89 Å and 1 S at 2.51 Å. One S lies 0.55 Å from a 2-fold site of O, with 1 Si at 2.09 Å, 1 Mg at 2.51 Å and 1 O at 2.69 Å. Those two atoms are 2.51 Å apart. Its largest moments, in μB, are 0.78 on S and 0.11 on O."}}, {"method": "HSE06", "charge": -2, "stable_for_fermi_levels_eV": [4.42, 7.78], "net_spin_μB": 0, "structure": "One Mg lies 0.42 Å from a 4-fold site of Si, with 3 O at 1.86 to 1.89 Å and 1 S at 2.37 Å. One S lies 0.66 Å from a 2-fold site of O, with 1 Si at 2.00 Å and 1 Mg at 2.37 Å. Those two atoms are 2.37 Å apart.", "energy_eV": {"HSE06": -1609.099}, "of_which_Kumagai_Oba_correction_eV": 1.268, "nearest_atoms": ["Mg 0.54 0.68 -0.81", "S -0.54 -0.68 0.81", "O -0.36 2.27 -1.17", "O 2.23 0.83 -0.05", "O 0.45 -0.54 -2.26", "Si -2.31 0.12 1.27"], "next_state_found": {"method": "HSE06", "higher_by_eV": {"HSE06": 0.25}, "net_spin_μB": 0, "structure": "One Mg lies on a 4-fold site of Si, with 3 O at 1.87 to 1.89 Å and 1 S at 2.33 Å. One S lies 0.80 Å from a 2-fold site of O, with 1 Si at 1.99 Å and 1 Mg at 2.33 Å. Those two atoms are 2.33 Å apart."}}], "search": {"charges_tried": [-4, -3, -2, -1, 0, 1, 2, 3, 4], "r2SCAN_relaxations_in_the_small_cell": 444, "r2SCAN_relaxations_in_the_main_cell": 66, "HSE06_relaxations": 31}, "host_crystal": {"lattice": "relaxed in r²SCAN", "primitive_cell_Å": ["4.9208 0.0000 0.0000", "-2.4604 4.2615 0.0000", "0.0000 0.0000 5.4165"], "atoms_Å": ["Si 2.3079 0.0000 3.6110", "Si -1.1539 1.9987 1.8055", "Si 1.3064 2.2628 0.0000", "O -1.0889 3.1153 2.9720", "O 0.3069 1.7608 1.1665", "O 0.7820 3.6469 4.7775", "O 3.2424 0.6146 2.4444", "O 1.3715 1.1462 4.2499", "O 2.7673 2.5007 0.6389"], "static_permittivity_in_r2SCAN_xx_yy_zz": [4.4, 4.4, 4.6], "supercells": {"small": {"atoms": 72, "nearest_image_Å": 10.1}, "main": {"atoms": 144, "nearest_image_Å": 13, "matrix": [[-2, 1, 0], [-2, -3, 0], [2, 1, 2]], "k_point": [0.23, -0.23, -0.25]}, "large": {"atoms": 288, "nearest_image_Å": 16.9}}}, "notes_on_the_results": {"notes_with_values_in_HSE06_unless_they_name_another_method": ["Mg_Si–S_O(+3) has rearranged so that the S lies 0.81 Å from a site of Si, so its binding and levels aren't those of a plain pair on nearest sites.", "Mg_Si–S_O(+3) has a charge correction of 3.2 eV, so its energy is less sure.", "Mg_Si–S_O(+3) fits a point charge poorly, so its correction may be off by 0.2 eV, by a rough estimate.", "In HSE06 with r²SCAN's changes in the large cell added, Mg_Si–S_O(+1) would be stable from 2.57 to 2.70 eV, so the skipping of that charge may come from the cell's size.", "Mg_Si–S_O(+3) has a state in which atoms of the host have joined or left their sites, which isn't counted, whether the host or a guest holds the further holes. It would lie under the less positive charges for a Fermi level below 1.42 eV. The state that is given lies 0.71 eV above it.", "No state of Mg_Si–S_O(+4) was found, as each relaxation that ended had changed it into other defects or distorted the whole cell.", "Mg_Si(+1) has more of the host's atoms off their sites than at -2, so its further carriers may be held by the rearranged host as much as by the defect.", "Mg_Si(+1) wasn't searched in full, and its shape wasn't carried to further charges or to pairs, so a pair's binding against it may be too weak.", "Mg_Si(0) has more of the host's atoms off their sites than at -2, so its further carriers may be held by the rearranged host as much as by the defect.", "Mg_Si(+2) has a state in which atoms of the host have joined or left their sites to take the further holes, which isn't counted. It would lie under the less positive charges for a Fermi level below 1.37 eV.", "S_O(+2) moves, in r²SCAN, by +0.23 eV in the large cell, so its energy isn't converged with the size.", "As the cell gives it, S_O would also take the charge -2 within 0.3 eV of the conduction band. That isn't counted, as those electrons may be the host's own, and so may those of any level as near to that band.", "S_O(-2) has a state in which atoms of the host have left their sites to take the further electrons, which isn't counted. It would lie under the more positive charges for a Fermi level above 7.66 eV.", "S_O(+2) has a state in which atoms of the host have joined or left their sites, which isn't counted, whether the host or a guest holds the further holes. It would lie under the less positive charges for a Fermi level below 0.45 eV. The state that is given lies 0.40 eV above it.", "S_O(+3) has a state in which atoms of the host have joined or left their sites, which isn't counted, whether the host or a guest holds the further holes. It would lie under the less positive charges for a Fermi level below 0.45 eV.", "S_O(+4) has a state in which atoms of the host have joined or left their sites, which isn't counted, whether the host or a guest holds the further holes. It would lie under the less positive charges for a Fermi level below 0.17 eV."]}, "run_times": ["search of many r²SCAN relaxations, four at a time, in the small cell, 12 runs (72 atoms): 410 to 1,422 s each on 16 vCPUs (AMD EPYC).", "r²SCAN relaxation, in the main cell, 70 runs: 29 to 244 s each on 8 vCPUs (AMD EPYC, Intel Xeon).", "HSE06 band edges, in the primitive cell (9 atoms): 14 s on 32 vCPUs (AMD EPYC).", "r²SCAN band edges, in the primitive cell, 2 runs (9 atoms): 5 to 16 s each on 32 vCPUs (AMD EPYC).", "HSE06 relaxation, in the main cell, 32 runs: 5 to 18 s each on one H100.", "r²SCAN relaxation, in the large cell: 27 s on 32 vCPUs (AMD EPYC).", "r²SCAN relaxation, in the large cell, 6 runs: 6 to 9 s each on one H100.", "PBE0 relaxation, in the main cell, 7 runs: 5 to 7 s each on one H100.", "PBE0 band edges, in the primitive cell (9 atoms): 12 s on 32 vCPUs (AMD EPYC)."]}